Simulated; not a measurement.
{"formula": "Sc2Pt4InSi", "space_group": "Amm2", "property": "plasma frequency and Fermi velocity", "method": {"name": "r²SCAN", "program": "The DFT code and BoltzTraP2 26.3.1", "known_error": "In our tests on 28 metals, its plasma frequencies missed the measured ones by 13% in the median and were mostly too high, most of all in the magnets Fe and FeSn, at 1.7 and 2.6 times the measured."}, "notes": ["BoltzTraP2 interpolated the bands from 285 irreducible k-points. The sums over the Fermi surface are at 300 K, without spin–orbit coupling. The plasma frequency is Drude's, unscreened. All electrons are taken to have one mean free path λ, which isn't calculated. Correlations that make electrons heavier are left out."], "values": {"plasma_frequency_eV": 3.16, "rms_fermi_velocity_1e5_m_per_s": 5.27, "resistivity_times_mean_free_path_1e-16_ohm_m2": 28.3, "lowest_plasma_frequency_eV": 2.09, "highest_plasma_frequency_eV": 4.61, "resistivity_times_mean_free_path_along_best_axis_1e-16_ohm_m2": 14.1, "resistivity_times_mean_free_path_along_worst_axis_1e-16_ohm_m2": 57.1}, "structure": {"cell": {"a": 7.337, "b": 3.449, "c": 10.834}, "sites": [["Sc", "2a", 0, 0, 0], ["Sc", "2b", 0.5, 0, 0.061], ["Pt", "4c", 0.2243, 0, 0.6515], ["Pt", "4c", 0.3114, 0, 0.3972], ["In", "2a", 0, 0, 0.2721], ["Si", "2b", 0.5, 0, 0.7878]], "relaxed_in": "r²SCAN", "starting_structure": "a calculated one from the Open Quantum Materials Database"}, "ground_state": {"method": "r²SCAN", "program": "dft", "energy_above_hull_meV_per_atom": 104, "magnetic_order": "none"}, "notes_on_the_results": {"notes": ["The plasma frequency is 4.61 eV along b, 2.09 along c and 2.09 along a, with a root mean square of 3.16. On their own k-mesh, these sums have 0.24 states per eV and atom at the Fermi level.", "The resistivity times λ is 14.1 × 10⁻¹⁶ Ω m² along b, 55.6 along c and 57.1 along a, with a harmonic mean of 28.3."]}, "run_times": {"this_property": ["r²SCAN single point with band energies (8 atoms, 324 k-points, bands at 120 k-points): 39 s on 4 vCPUs (Intel Xeon).", "r²SCAN single point with band energies, 2 runs (8 atoms, 324 k-points): 14 s (bands at 285 k-points) and 15 s (bands at 320 k-points) on 16 vCPUs (AMD EPYC).", "BoltzTraP2, band interpolation and Boltzmann transport, 2 runs (8 atoms, 5 bands): 5 s (285 irreducible k-points) and 6 s (120 irreducible k-points) on 4 vCPUs (AMD EPYC).", "Together these used 11 vCPU-minutes."]}}